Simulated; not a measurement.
{"formula": "Pd3S", "space_group": "Cmcm", "property": "surface energy and work function", "of": {"face": "(0 0 1)", "termination": "half a plane of Pd, with Pd2S at 1.60 Å beneath it as cut"}, "method": {"name": "r²SCAN on a slab", "program": "dft", "known_error": "In our r²SCAN tests, work functions were 0.2 eV too low on average and up to 0.7 (37 faces of 16 crystals), and five elements' mean surface energies within 21% of measurement; compounds' are untested."}, "notes": ["The surface stress is rough: in our test on one face of a metal, it went from 0.8 to 1.9 N/m with the mesh and the thickness.", "The cut leaves half of one plane on each side, and a face that ends in a whole plane can have very different values.", "The cut breaks 20.3 Pd–Pd (2.83 to 2.88 Å) and 5.1 Pd–S (2.30 Å) bonds per nm², for the two new faces together.", "The slab is bare and stoichiometric. A learned potential (PET-OMat) chose its cut and starting positions, from which r²SCAN relaxed it. A reconstruction may have been missed, and no other thickness was tried."], "structure": {"cell": {"a": 7.357, "b": 5.352, "c": 6.411}, "sites": [["Pd", "4a", 0, 0, 0], ["Pd", "8g", 0.1942, 0.3452, 0.25], ["S", "4c", 0, 0.6919, 0.25]], "relaxed_in": "r²SCAN", "starting_structure": "a calculated one from the Materials Project", "slab": {"atoms": 32, "thickness_A": 12.8, "surface_cell": {"a": 4.55, "b": 8.83, "gamma": 101.4}}}, "values": {"surface_energy_J_per_m2": 1.04, "work_function_eV": 4.67, "tensile_surface_stress_averaged_over_directions_N_per_m": 0.8, "outer_atoms_move_out_from_slab_middle_A": {"Pd": -0.26}}, "ground_state": {"method": "r²SCAN", "program": "dft", "energy_above_hull_meV_per_atom": 0, "magnetic_order": "none"}, "notes_on_the_results": {"notes": ["Another cut of this face gives 1.06 J/m², as the mean of its two sides."]}, "run_times": {"this_property": ["The learned potential PET-OMat, first guess at the structure, which DFT may not use (8 atoms): 11 s on 4 vCPUs (AMD EPYC).", "The learned potential PET-OMat, screening and relaxations of candidate slabs, 3 runs (at most 112 atoms): from 49 s (1 face) to 4.5 min (14 faces) on 16 vCPUs (Intel Xeon), summing to 6.1 min.", "r²SCAN relaxation in a fixed cell, 4 runs (cell with vacuum): from 42 s (16 atoms, 64 k-points, 5 steps) to 5.8 min (32 atoms, 32 k-points, 4 steps) on 16 vCPUs, summing to 12 min.", "r²SCAN single point, 8 runs: from 16 s (8 atoms, 1,584 k-points) to 2.3 min (32 atoms, 84 k-points, cell with vacuum) on 16 vCPUs, summing to 6.8 min.", "Together these used 6.7 vCPU-hours.", "These runs were for 4 cuts of its faces together."]}}